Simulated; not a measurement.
{"formula": "Tl3Mn2HfTe6", "space_group": "C2/m", "property": "plasma frequency and Fermi velocity", "method": {"name": "r²SCAN+rVV10", "program": "The DFT code and BoltzTraP2 26.3.1", "known_error": "In our tests on 28 metals, its plasma frequencies missed the measured ones by 13% in the median and were mostly too high, most of all in the magnets Fe and FeSn, at 1.7 and 2.6 times the measured."}, "notes": ["BoltzTraP2 interpolated the bands from 1288 irreducible k-points. The sums over the Fermi surface are at 300 K, without spin–orbit coupling. The plasma frequency is Drude's, unscreened. All electrons are taken to have one mean free path λ, which isn't calculated. Correlations that make electrons heavier are left out.", "These are the figures of the magnetic order that is given, and can change much with that order.", "The remaining notes are on the crystal's structure and ground state.", "r²SCAN+rVV10 can give a metal moments that are too large, or that the real one lacks, and can choose the wrong order."], "structure": {"cell": {"a": 7.264, "b": 12.576, "c": 8.179, "beta": 107.18}, "sites": [["Tl", "2a", 0, 0, 0], ["Tl", "4g", 0, 0.3373, 0], ["Mn", "4h", 0, 0.1677, 0.5], ["Hf", "2d", 0, 0.5, 0.5], ["Te", "4i", 0.2331, 0, 0.7018], ["Te", "8j", 0.2344, 0.3332, 0.7031]], "relaxed_in": "r²SCAN+rVV10", "starting_structure": "a calculated one from the Alexandria database"}, "values": {"plasma_frequency_eV": 1.99, "rms_fermi_velocity_1e5_m_per_s": 3.86, "resistivity_times_mean_free_path_1e-16_ohm_m2": 53.7, "lowest_plasma_frequency_eV": 1.81, "highest_plasma_frequency_eV": 2.24, "resistivity_times_mean_free_path_along_best_axis_1e-16_ohm_m2": 45.1, "resistivity_times_mean_free_path_along_worst_axis_1e-16_ohm_m2": 62.5, "spin_polarisation_of_current_percent": 34}, "ground_state": {"method": "r²SCAN+rVV10", "program": "dft", "energy_above_hull_meV_per_atom": 14, "magnetic_order": "ferromagnetic"}, "notes_on_the_results": {"notes": ["The plasma frequency is 2.24 eV at 8° from the normal to the ab plane, 1.89 at 8° from a and 1.81 along b, with a root mean square of 1.99.", "The resistivity times λ is 45.1 × 10⁻¹⁶ Ω m² at 13° from the normal to the ab plane, 56.5 at 13° from a and 62.5 along b, with a harmonic mean of 53.7.", "The mean plasma frequency is 1.63 eV for the majority spin and 1.15 eV for the minority spin, which add in squares. In these sums the two spins have 0.28 and 0.03 states per eV and atom, with root-mean-square velocities of 3.30 and 7.53 × 10⁵ m/s. With one relaxation time, the current's spin polarisation is 34%, in favour of the majority spin."]}, "run_times": {"this_property": ["r²SCAN+rVV10 single point with band energies, 9 runs (12 atoms, 240 k-points, spin-polarised): from 46 s (bands at 63 k-points) to 1.9 min (bands at 438 k-points) on 16 vCPUs (Intel Xeon), summing to 13 min.", "BoltzTraP2, band interpolation and Boltzmann transport, 4 runs (12 atoms): from 5 s (8 bands, 63 irreducible k-points) to 11 s (9 bands, 1,288 irreducible k-points) on 4 vCPUs (AMD EPYC), summing to 28 s.", "Together these used 3.4 vCPU-hours."]}}